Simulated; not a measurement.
{"formula": "CaSnO3", "space_group": "Pnma", "property": "a first look at the mean thermal expansion and, from orthorhombic up, each axis's", "method": {"name": "quasi-harmonic phonons in a learned potential, starting from the crystal as relaxed in r²SCAN", "program": "the learned potential PET-OMAD", "settings": {"potential": "PET-OMAD"}, "run_in": "PET-OMAD", "by_quantity": ["bulk modulus: PET-OMAD, Reuss's bound at 300 K, on a structure that the potential relaxed and DFT didn't", "Grüneisen parameter: PET-OMAD, quasi-harmonic to first order, on a structure that the potential relaxed and DFT didn't, at 300 K", "heat capacity: PET-OMAD, quasi-harmonic to first order, at constant pressure, on a structure that the potential relaxed and DFT didn't, at 300 K", "linear thermal expansion: PET-OMAD, quasi-harmonic to first order, on a structure that the potential relaxed and DFT didn't, at 300 K; a mean over directions", "mean linear thermal expansion: PET-OMAD, quasi-harmonic to first order, on a structure that the potential relaxed and DFT didn't; a mean over directions"], "in_general": "The potential, not DFT, relaxes the crystal, whose phonons are calculated with it pulled and pushed. Grüneisen's relation gives the expansion, at the volume of 0 K. A potential's phonons can change erratically with strain. Which axis expands most is often wrong. The potential gives the forces and stresses. Our own scripts relax the crystal and take its compliance and force constants by finite differences, phonopy interpolates those, and the scripts sum over the modes.", "caveats": ["In our test PET-OMAD ranked the axes rightly for only 11 of 22 crystals. It leaves out electrons, spins, defects, melting and other changes of phase, and any anharmonicity beyond the modes' shift with strain.", "This first-order formula was chosen here over the full quasi-harmonic one because it matched measured expansions better, and this crystal may have been among those compared."]}, "caution": "Some of these results are doubtful; see the notes after them.", "structure": {"cell": {"a": 5.684, "b": 7.894, "c": 5.513}, "sites": [["Ca", "4c", 0.0533, 0.25, 0.4859], ["Sn", "4a", 0, 0, 0], ["O", "4c", 0.4614, 0.25, 0.6036], ["O", "8d", 0.2013, 0.5543, 0.6979]], "relaxed_in": "r²SCAN", "starting_structure": "a measured one from the Crystallography Open Database"}, "values": {"mean_linear_thermal_expansion_at_300_K_by_a_learned_potential_in_10⁻⁶/K": 10.3, "mean_linear_thermal_expansion_from_300_to_1000_K_by_a_learned_potential_in_10⁻⁶/K": 11.9, "mean_Grüneisen_parameter_at_300_K_by_a_learned_potential": 1.69, "thermal_pressure_coefficient_at_300_K_by_a_learned_potential_in_MPa/K": 4.53, "Reuss_bulk_modulus_at_300_K_by_a_learned_potential_in_GPa": "144.6 (and 152.2 at 0 K without vibrations)", "heat_capacity_at_constant_pressure_at_300_K_by_a_learned_potential_in_J/(K·mol_of_atoms)": 20.5, "thermal_expansion_along_a_at_300_K_by_a_learned_potential_in_10⁻⁶/K": 5.2, "thermal_expansion_along_b_at_300_K_by_a_learned_potential_in_10⁻⁶/K": 12.0, "thermal_expansion_along_c_at_300_K_by_a_learned_potential_in_10⁻⁶/K": 13.5}, "notes_on_the_results": {"notes": ["Thermal expansion, quasi-harmonic to first order, in the learned potential PET-OMAD, which learned PBEsol. The potential itself relaxed the crystal, to 12.35 Å³ per atom, and every value here is for that structure, which DFT didn't relax. The phonons are on a dense mesh, with the crystal pulled and pushed a little. The axes are those of its cell in Pnma, with a = 5.68, b = 7.89 and c = 5.51 Å. The values along them are very unsure: the length of our pulls alone can part two equivalent directions by 10 × 10⁻⁶/K, as it did when hcp Zr was treated as orthorhombic. In our test PET-OMAD ranked the axes rightly for only 11 of 22 crystals. It leaves out electrons, spins, defects, melting and other changes of phase, and any anharmonicity beyond the modes' shift with strain.", "At 300 K the mean linear coefficient is 10.3 × 10⁻⁶/K: 5.2 along a, 12.0 along b and 13.5 along c. The mean coefficient is 4.4 at 100 K, 8.4 at 200 K, 11.2 at 400 K, 11.7 at 500 K, 12.2 at 700 K and 12.4 at 1000 K, and averages 11.9 from 300 to 1000 K. The modes and the stiffness are kept as at 0 K, so a real crystal's coefficient usually rises further when hot.", "At 300 K the coefficient is the mean Grüneisen parameter, 1.69, times the heat capacity, 2.68 J/(K cm³), over three times the bulk modulus, 147.4 GPa by Reuss's bound, all at the volume that zero-point motion gives at 0 K. The first two multiply to the thermal pressure coefficient, by which the pressure rises at fixed volume: 4.53 MPa/K.", "The lowest third of the modes, at 145 cm⁻¹ on average and with 36% of their kinetic energy on Sn, have a Grüneisen parameter of 1.75, and add 4.2 × 10⁻⁶/K to the mean coefficient. For the middle third (289 cm⁻¹, 56% on O) those are 1.58 and 3.4, and for the highest (520 cm⁻¹, 94% on O) 1.75 and 2.7.", "If the cell were held, the thermal pressure would grow by 3.96 along a, 4.69 along b and 4.83 along c, in MPa/K. The compliances that turn that into strain, at the volume of 0 K, are S₁₁ = 4.80, S₂₂ = 4.91, S₃₃ = 5.69, S₁₂ = −1.04, S₁₃ = −1.84 and S₂₃ = −1.42 per TPa.", "Zero-point motion changes the static crystal's volume by +0.87%, and warming to 300 K by a further +0.53%. That takes the bulk modulus from the static crystal's 152.2 GPa to 144.6. The heat capacity at 300 K is 20.1 J/(K·mol of atoms) at constant volume, and 20.5 at constant pressure."], "on_the_method": {"caveats": ["The phonons are on a dense mesh, with the crystal pulled and pushed a little. The axes are those of its cell in Pnma, with a = 5.68, b = 7.89 and c = 5.51 Å. The values along them are very unsure: the length of our pulls alone can part two equivalent directions by 10 × 10⁻⁶/K, as it did when hcp Zr was treated as orthorhombic."]}}, "run_times": {"this_calculation": ["The learned potential PET-OMAD, relaxation (20 atoms): 9 s on 4 vCPUs (Intel Xeon).", "The learned potential PET-OMAD, relaxation, and quasi-harmonic phonons in supercells (20-atom unit cell): 3.3 min on 4 vCPUs (Intel Xeon).", "Together these used 14 vCPU-minutes."]}}